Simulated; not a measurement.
{"formula": "LiPr2(CN2)2F3", "space_group": "C2/c", "property": "dielectric response", "method": {"name": "r²SCAN perturbation theory, at 0 K", "program": "our DFT code", "known_error": "In our tests against measurements, in r²SCAN, electronic permittivities of main-group and closed-shell compounds were typically 4% too high (65 crystals), and static ones under 20 were 4% off (85, mostly measured at room temperature), but no tested crystal had 4f in the core without being an oxide."}, "notes": ["The indices and the reflectance, at normal incidence, hold well below the gap and above the vibrations, and the polarisability is by Clausius and Mossotti's relation. A single permittivity is a mean over directions, and the single index and the reflectance follow from the mean electronic permittivity. The principal indices are listed lowest first, and the birefringence is their spread.", "Tensors have x along a and y in the plane of a and b, and a Born tensor is that of the atom at its site's listed position, with a row for each direction of the field. An element's sites are numbered in the structure's order.", "The listed frequencies are harmonic, at Γ and transverse, with each degenerate set given once. Stability away from Γ wasn't calculated.", "The remaining notes are on the crystal's structure and ground state.", "Pr is calculated as trivalent, with its 4f electrons held in the core, so their moment and levels are left out. Its PAW file is pslibrary's, regenerated with an added f projector that was set by agreement with VASP.", "Pr's filled 4f level can really lie above the anions' bands, and narrow the gap greatly.", "The gap in r²SCAN is usually too narrow, unless a real 4f level lies inside it."], "values": {"static_permittivity": 11.9, "electronic_permittivity": 3.63, "ionic_permittivity": 8.3, "refractive_index": 1.91, "principal_refractive_indices": [1.754, 1.79, 2.149], "birefringence": 0.395, "reflectance_below_the_gap": 0.097, "electronic_polarisability_Å3_per_formula_unit": 16.5, "static_permittivity_tensor": [[12.5, 0, -0.4], [0, 10.6, 0], [-0.4, 0, 12.7]], "electronic_permittivity_tensor": [[4.12, 0, 0.72], [0, 3.2, 0], [0.72, 0, 3.57]], "born_charges_e": [{"site": "Li", "mean": 1.17, "tensor": [[1.07, 0, -0.03], [0, 1.3, 0], [-0.1, 0, 1.13]]}, {"site": "Pr", "mean": 4.15, "tensor": [[4.51, -0.2, 0.37], [-0.3, 3.89, 0.2], [0.42, 0, 4.05]]}, {"site": "C", "mean": 1.57, "tensor": [[3.11, 1.07, 2.08], [0.72, 0.2, 0.55], [2.06, 0.77, 1.41]]}, {"site": "N1", "mean": -2.01, "tensor": [[-2.92, 0.67, -1.32], [0.55, -1.37, 0.1], [-1.25, 0.19, -1.73]]}, {"site": "N2", "mean": -2.2, "tensor": [[-2.94, -0.45, -1.03], [-0.35, -1.47, -0.14], [-1.14, -0.24, -2.19]]}, {"site": "F1", "mean": -1.32, "tensor": [[-1.99, 0, -0.22], [0, -1.01, 0], [-0.25, 0, -0.96]]}, {"site": "F2", "mean": -1.44, "tensor": [[-1.31, 0.02, 0.04], [0.05, -1.39, 0.1], [0.08, 0.18, -1.62]]}], "infrared_active_frequencies_cm-1": [134, 135, 142, 151, 162, 166, 197, 210, 214, 231, 238, 240, 246, 260, 271, 274, 282, 300, 307, 313, 339, 339, 389, 392, 436, 646, 653, 676, 686, 1320, 1320, 2074, 2096], "permittivity_that_each_adds": [1.32, 0.1, 0.15, 0.19, 0.03, 0.92, 0.12, 1.37, 0.49, 0.0, 1.36, 0.13, 0.47, 0.13, 0.03, 0.27, 0.02, 0.23, 0.22, 0.26, 0.03, 0.02, 0.17, 0.01, 0.02, 0.02, 0.02, 0.01, 0.02, 0.0, 0.0, 0.18, 0.01], "other_optical_frequencies_cm-1": [99, 110, 113, 128, 135, 155, 164, 181, 187, 207, 221, 222, 229, 238, 250, 250, 267, 289, 292, 296, 305, 316, 324, 337, 349, 363, 392, 441, 651, 659, 687, 689, 1321, 1326, 2065, 2073], "highest_polar_longitudinal_frequency_cm-1": 2197}, "structure": {"cell": {"a": 11.631, "b": 6.591, "c": 8.531, "beta": 115.26}, "sites": [["Li", "4e", 0, 0.0947, 0.25], ["Pr", "8f", 0.2133, 0.4953, 0.3322], ["C", "8f", 0.0241, 0.2504, 0.9528], ["N", "8f", 0.086, 0.2017, 0.6331], ["N", "8f", 0.1364, 0.2997, 0.0362], ["F", "4e", 0, 0.3929, 0.25], ["F", "8f", 0.1862, 0.1227, 0.3654]], "relaxed_in": "r²SCAN", "starting_structure": "a calculated one from the Materials Project"}, "ground_state": {"method": "r²SCAN", "program": "our DFT code", "energy_above_hull_meV_per_atom": 0, "magnetic_order_without_4f_moments": "none"}, "notes_on_the_results": {"notes": ["Of the 8.30 that the ions add to the mean permittivity, 1.37 comes from the vibration at 210 cm⁻¹ (kinetic energy 38% F, 29% Pr and 22% N), 1.36 from that at 238 cm⁻¹ (49% N, 20% Pr, 17% C and 14% F) and 1.32 from that at 134 cm⁻¹ (32% Pr, 31% Li and 27% N). The polar vibrations' mean frequency, weighted by what each adds and taken over inverse squares, is 193 cm⁻¹.", "The lowest optical vibration's kinetic energy is 81% Pr, and the highest one's 70% C and 30% N.", "The structure's symmetry forbids piezoelectricity."]}, "run_times": {"this_property": ["Our DFT code, r²SCAN DFPT Γ-point phonons, permittivity and Born charges with their ground state (24 atoms, 30 k-points, 240-point k-mesh for the field's response in a reduced basis): 13 min on 16 vCPUs (AMD EPYC)."]}}